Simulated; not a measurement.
{"material": "amorphous Si₀.₉B₀.₁O₀.₄₃N₁.₀₁ on 4H-SiC", "family": "amorphous insulators on GaN and silicon carbide", "design": {"channel": "4H-SiC", "host": "Si", "guest": "B", "share": 0.1, "nitrogen": 0.7}, "what": "one periodic stack of amorphous Si₀.₉B₀.₁O₀.₄₃N₁.₀₁ and 4H-SiC(0001), with two interfaces", "formula": "B5C120H24N57O24Si165", "method": "Quenched from the melt with the learned potential PET-MAD, and partly relaxed in r²SCAN with the channel's inner planes held. The barriers use this stack's line-up, HSE06 edges for the channel, and dielectric-dependent PBE0 edges for the vibrating glass. The channel is two mirrored halves, whose backs are capped with hydrogen and face each other across a gap.", "check_against_measurements": {"summary": "Barriers for holes were compared with 18 photoemission values from three groups, mostly of simple oxides on GaN. A change of insulator within one group's values was 0.63 eV off, against 1.03 eV for predicting no change, but among the metal oxides alone it was hardly better than predicting no change. Barriers for electrons failed the same check (1.6 eV off, no better than no change), and oxynitrides, the interface's own dipole and the other properties are unchecked.", "properties": {"barrier for holes": {"bar": "missed, with an error in a change of 0.63 eV, where 0.5 was allowed and predicting no change gives 1.03", "least_change_taken_as_resolved": "0.65 eV"}}, "failed": {"barrier for electrons": "an error in a change of 1.63 eV, against a bar of 0.50 and 1.60 for predicting no change"}}, "known_limit": "Against 12 measured cases on GaN and SiC, ten of this method's conduction edges were within about 0.8 eV, as often high as low. MgO's was about 3 eV too low, and that of an oxide of Al and Ti 1.5 eV too high. So a change in the barrier for electrons between insulators was no better than predicting none.", "caveats": ["By our own rule, a cell is partly crystallised if its cations' strongest Bragg peak is over half a perfect crystal's. Glassy ones have 0.15 to 0.4 of it, and some lie between.", "The hybrid's gaps of these glasses can miss those of real films by about 2 eV either way. Silica's is 9.9 eV against a measured 8.9 (Afanas'ev and Stesmans, 2000), and MgO's barriers on GaN are 2.3 eV for holes and 0.1 for electrons, against a measured 1.2 and 2.8 (Supardan and colleagues, 2019)."], "quench_ps": 13.8, "partly_crystallised": false, "strongest_bragg_peak_of_the_cations": 0.19, "barriers_ev": {"electrons": 2.522, "holes": 0.17}, "r2scan_gap_at_one_k_point_ev": 0.704, "largest_force_left_ev_angstrom": 0.074, "structure_from_learned_potential": {"lattice_angstrom": [[9.228, 5.328, 0.0], [-9.228, 5.328, 0.0], [0.0, 0.0, 46.164]], "sites_fractional": [["Si", 0.994, 0.5183, 0.5954], ["Si", 0.1681, 0.8524, 0.597], ["Si", 0.9962, 0.0111, 0.5915], ["Si", 0.1671, 0.3399, 0.5945], ["Si", 0.3278, 0.6655, 0.5945], ["Si", 0.344, 0.1772, 0.5958], ["Si", 0.5008, 0.5027, 0.5942], ["Si", 0.6591, 0.8335, 0.5913], ["Si", 0.4955, 0.9926, 0.5967], ["Si", 0.6709, 0.3474, 0.5937], ["Si", 0.8345, 0.6807, 0.5925], ["Si", 0.8317, 0.169, 0.5865], ["C", 0.1656, 0.6771, 0.5824], ["C", 0.3374, 0.007, 0.5822], ["C", 0.1708, 0.1745, 0.5813], ["C", 0.3323, 0.5025, 0.5806], ["C", 0.4927, 0.8318, 0.5796], ["C", 0.5023, 0.3389, 0.5797], ["C", 0.6636, 0.6692, 0.5792], ["C", 0.8266, 0.0012, 0.5769], ["C", 0.6627, 0.1686, 0.583], ["C", 0.8325, 0.5101, 0.5788], ["C", 0.0034, 0.8455, 0.5793], ["C", 0.998, 0.3423, 0.5818], ["Si", 0.1662, 0.6693, 0.5402], ["Si", 0.3334, 0.0004, 0.5402], ["Si", 0.1685, 0.1682, 0.5396], ["Si", 0.3335, 0.5003, 0.5394], ["Si", 0.4978, 0.8325, 0.5389], ["Si", 0.5002, 0.3343, 0.5391], ["Si", 0.6658, 0.6662, 0.5388], ["Si", 0.8321, 0.9994, 0.5371], ["Si", 0.6647, 0.1662, 0.5392], ["Si", 0.8333, 0.5022, 0.5387], ["Si", 0.0015, 0.8354, 0.539], ["Si", 0.0003, 0.3358, 0.539], ["C", 0.1667, 0.5, 0.5256], ["C", 0.3333, 0.8333, 0.5256], ["C", 0.1667, 1.0, 0.5256], ["C", 0.3333, 0.3333, 0.5256], ["C", 0.5, 0.6667, 0.5256], ["C", 0.5, 0.1667, 0.5256], ["C", 0.6667, 0.5, 0.5256], ["C", 0.8333, 0.8333, 0.5256], ["C", 0.6667, 1.0, 0.5256], ["C", 0.8333, 0.3333, 0.5256], ["C", 0.0, 0.6667, 0.5256], ["C", 0.0, 0.1667, 0.5256], ["Si", 0.1667, 0.5, 0.4845], ["Si", 0.3333, 0.8333, 0.4845], ["Si", 0.1667, 1.0, 0.4845], ["Si", 0.3333, 0.3333, 0.4845], ["Si", 0.5, 0.6667, 0.4845], ["Si", 0.5, 0.1667, 0.4845], ["Si", 0.6667, 0.5, 0.4845], ["Si", 0.8333, 0.8333, 0.4845], ["Si", 0.6667, 1.0, 0.4845], ["Si", 0.8333, 0.3333, 0.4845], ["Si", 0.0, 0.6667, 0.4845], ["Si", 0.0, 0.1667, 0.4845], ["C", 0.1667, 0.6667, 0.4709], ["C", 0.3333, 0.0, 0.4709], ["C", 0.1667, 0.1667, 0.4709], ["C", 0.3333, 0.5, 0.4709], ["C", 0.5, 0.8333, 0.4709], ["C", 0.5, 0.3333, 0.4709], ["C", 0.6667, 0.6667, 0.4709], ["C", 0.8333, 0.0, 0.4709], ["C", 0.6667, 0.1667, 0.4709], ["C", 0.8333, 0.5, 0.4709], ["C", 0.0, 0.8333, 0.4709], ["C", 0.0, 0.3333, 0.4709], ["Si", 0.1667, 0.6667, 0.43], ["Si", 0.3333, 0.0, 0.43], ["Si", 0.1667, 0.1667, 0.43], ["Si", 0.3333, 0.5, 0.43], ["Si", 0.5, 0.8333, 0.43], ["Si", 0.5, 0.3333, 0.43], ["Si", 0.6667, 0.6667, 0.43], ["Si", 0.8333, 0.0, 0.43], ["Si", 0.6667, 0.1667, 0.43], ["Si", 0.8333, 0.5, 0.43], ["Si", 0.0, 0.8333, 0.43], ["Si", 0.0, 0.3333, 0.43], ["C", 1.0, 0.5, 0.4165], ["C", 0.1667, 0.8333, 0.4165], ["C", 0.0, 0.0, 0.4165], ["C", 0.1667, 0.3333, 0.4165], ["C", 0.3333, 0.6667, 0.4165], ["C", 0.3333, 0.1667, 0.4165], ["C", 0.5, 0.5, 0.4165], ["C", 0.6667, 0.8333, 0.4165], ["C", 0.5, 1.0, 0.4165], ["C", 0.6667, 0.3333, 0.4165], ["C", 0.8333, 0.6667, 0.4165], ["C", 0.8333, 0.1667, 0.4165], ["Si", 1.0, 0.5, 0.3755], ["Si", 0.1667, 0.8333, 0.3755], ["Si", 0.0, 0.0, 0.3755], ["Si", 0.1667, 0.3333, 0.3755], ["Si", 0.3333, 0.6667, 0.3755], ["Si", 0.3333, 0.1667, 0.3755], ["Si", 0.5, 0.5, 0.3755], ["Si", 0.6667, 0.8333, 0.3755], ["Si", 0.5, 1.0, 0.3755], ["Si", 0.6667, 0.3333, 0.3755], ["Si", 0.8333, 0.6667, 0.3755], ["Si", 0.8333, 0.1667, 0.3755], ["C", 0.1667, 0.6667, 0.3618], ["C", 0.3333, 0.0, 0.3618], ["C", 0.1667, 0.1667, 0.3618], ["C", 0.3333, 0.5, 0.3618], ["C", 0.5, 0.8333, 0.3618], ["C", 0.5, 0.3333, 0.3618], ["C", 0.6667, 0.6667, 0.3618], ["C", 0.8333, 0.0, 0.3618], ["C", 0.6667, 0.1667, 0.3618], ["C", 0.8333, 0.5, 0.3618], ["C", 0.0, 0.8333, 0.3618], ["C", 0.0, 0.3333, 0.3618], ["H", 0.1667, 0.6667, 0.3386], ["H", 0.3333, 0.0, 0.3386], ["H", 0.1667, 0.1667, 0.3386], ["H", 0.3333, 0.5, 0.3386], ["H", 0.5, 0.8333, 0.3386], ["H", 0.5, 0.3333, 0.3386], ["H", 0.6667, 0.6667, 0.3386], ["H", 0.8333, 0.0, 0.3386], ["H", 0.6667, 0.1667, 0.3386], ["H", 0.8333, 0.5, 0.3386], ["H", 0.0, 0.8333, 0.3386], ["H", 0.0, 0.3333, 0.3386], ["Si", 0.004, 0.5029, 0.0027], ["Si", 0.1648, 0.8334, 0.0005], ["Si", 0.003, 0.9977, 0.0025], ["Si", 0.1636, 0.3285, 0.9982], ["Si", 0.3269, 0.6727, 0.9963], ["Si", 0.3353, 0.1746, 0.0001], ["Si", 0.5005, 0.4953, 0.9988], ["Si", 0.6603, 0.8266, 0.0007], ["Si", 0.5029, 0.0072, 0.9972], ["Si", 0.6712, 0.3314, 0.0005], ["Si", 0.8324, 0.6686, 0.0016], ["Si", 0.8388, 0.1742, 0.9979], ["C", 0.1686, 0.6707, 0.0148], ["C", 0.3349, 0.0043, 0.0119], ["C", 0.1668, 0.1677, 0.0145], ["C", 0.3322, 0.5014, 0.0097], ["C", 0.497, 0.836, 0.0116], ["C", 0.5038, 0.3339, 0.0138], ["C", 0.663, 0.6631, 0.0145], ["C", 0.8322, 0.9998, 0.011], ["C", 0.6696, 0.1655, 0.0132], ["C", 0.8336, 0.5013, 0.0136], ["C", 0.9988, 0.8319, 0.0151], ["C", 0.0021, 0.333, 0.0142], ["Si", 0.1679, 0.6676, 0.0549], ["Si", 0.3342, 0.001, 0.0538], ["Si", 0.167, 0.1674, 0.055], ["Si", 0.3329, 0.5007, 0.0531], ["Si", 0.4986, 0.8337, 0.0537], ["Si", 0.5007, 0.3335, 0.0546], ["Si", 0.6653, 0.6654, 0.055], ["Si", 0.8329, 0.0005, 0.054], ["Si", 0.6671, 0.1658, 0.0543], ["Si", 0.833, 0.5001, 0.0548], ["Si", 0.9999, 0.8328, 0.0554], ["Si", 0.0005, 0.3328, 0.0547], ["C", 0.1667, 0.5, 0.0681], ["C", 0.3333, 0.8333, 0.0681], ["C", 0.1667, 1.0, 0.0681], ["C", 0.3333, 0.3333, 0.0681], ["C", 0.5, 0.6667, 0.0681], ["C", 0.5, 0.1667, 0.0681], ["C", 0.6667, 0.5, 0.0681], ["C", 0.8333, 0.8333, 0.0681], ["C", 0.6667, 1.0, 0.0681], ["C", 0.8333, 0.3333, 0.0681], ["C", 0.0, 0.6667, 0.0681], ["C", 0.0, 0.1667, 0.0681], ["Si", 0.1667, 0.5, 0.1091], ["Si", 0.3333, 0.8333, 0.1091], ["Si", 0.1667, 1.0, 0.1091], ["Si", 0.3333, 0.3333, 0.1091], ["Si", 0.5, 0.6667, 0.1091], ["Si", 0.5, 0.1667, 0.1091], ["Si", 0.6667, 0.5, 0.1091], ["Si", 0.8333, 0.8333, 0.1091], ["Si", 0.6667, 1.0, 0.1091], ["Si", 0.8333, 0.3333, 0.1091], ["Si", 0.0, 0.6667, 0.1091], ["Si", 0.0, 0.1667, 0.1091], ["C", 0.1667, 0.6667, 0.1227], ["C", 0.3333, 0.0, 0.1227], ["C", 0.1667, 0.1667, 0.1227], ["C", 0.3333, 0.5, 0.1227], ["C", 0.5, 0.8333, 0.1227], ["C", 0.5, 0.3333, 0.1227], ["C", 0.6667, 0.6667, 0.1227], ["C", 0.8333, 0.0, 0.1227], ["C", 0.6667, 0.1667, 0.1227], ["C", 0.8333, 0.5, 0.1227], ["C", 0.0, 0.8333, 0.1227], ["C", 0.0, 0.3333, 0.1227], ["Si", 0.1667, 0.6667, 0.1636], ["Si", 0.3333, 0.0, 0.1636], ["Si", 0.1667, 0.1667, 0.1636], ["Si", 0.3333, 0.5, 0.1636], ["Si", 0.5, 0.8333, 0.1636], ["Si", 0.5, 0.3333, 0.1636], ["Si", 0.6667, 0.6667, 0.1636], ["Si", 0.8333, 0.0, 0.1636], ["Si", 0.6667, 0.1667, 0.1636], ["Si", 0.8333, 0.5, 0.1636], ["Si", 0.0, 0.8333, 0.1636], ["Si", 0.0, 0.3333, 0.1636], ["C", 1.0, 0.5, 0.1771], ["C", 0.1667, 0.8333, 0.1771], ["C", 0.0, 0.0, 0.1771], ["C", 0.1667, 0.3333, 0.1771], ["C", 0.3333, 0.6667, 0.1771], ["C", 0.3333, 0.1667, 0.1771], ["C", 0.5, 0.5, 0.1771], ["C", 0.6667, 0.8333, 0.1771], ["C", 0.5, 1.0, 0.1771], ["C", 0.6667, 0.3333, 0.1771], ["C", 0.8333, 0.6667, 0.1771], ["C", 0.8333, 0.1667, 0.1771], ["Si", 1.0, 0.5, 0.2182], ["Si", 0.1667, 0.8333, 0.2182], ["Si", 0.0, 0.0, 0.2182], ["Si", 0.1667, 0.3333, 0.2182], ["Si", 0.3333, 0.6667, 0.2182], ["Si", 0.3333, 0.1667, 0.2182], ["Si", 0.5, 0.5, 0.2182], ["Si", 0.6667, 0.8333, 0.2182], ["Si", 0.5, 1.0, 0.2182], ["Si", 0.6667, 0.3333, 0.2182], ["Si", 0.8333, 0.6667, 0.2182], ["Si", 0.8333, 0.1667, 0.2182], ["C", 0.1667, 0.6667, 0.2318], ["C", 0.3333, 0.0, 0.2318], ["C", 0.1667, 0.1667, 0.2318], ["C", 0.3333, 0.5, 0.2318], ["C", 0.5, 0.8333, 0.2318], ["C", 0.5, 0.3333, 0.2318], ["C", 0.6667, 0.6667, 0.2318], ["C", 0.8333, 0.0, 0.2318], ["C", 0.6667, 0.1667, 0.2318], ["C", 0.8333, 0.5, 0.2318], ["C", 0.0, 0.8333, 0.2318], ["C", 0.0, 0.3333, 0.2318], ["H", 0.1667, 0.6667, 0.255], ["H", 0.3333, 0.0, 0.255], ["H", 0.1667, 0.1667, 0.255], ["H", 0.3333, 0.5, 0.255], ["H", 0.5, 0.8333, 0.255], ["H", 0.5, 0.3333, 0.255], ["H", 0.6667, 0.6667, 0.255], ["H", 0.8333, 0.0, 0.255], ["H", 0.6667, 0.1667, 0.255], ["H", 0.8333, 0.5, 0.255], ["H", 0.0, 0.8333, 0.255], ["H", 0.0, 0.3333, 0.255], ["N", 0.9712, 0.5454, 0.6319], ["O", 0.7916, 0.0054, 0.8992], ["Si", 0.0532, 0.4398, 0.8815], ["Si", 0.2304, 0.1854, 0.6992], ["Si", 0.174, 0.5711, 0.7703], ["N", 0.9519, 0.7074, 0.6827], ["N", 0.6452, 0.5246, 0.8241], ["N", 0.1025, 0.8798, 0.7578], ["Si", 0.0147, 0.7073, 0.8818], ["N", 0.821, 0.3404, 0.7811], ["N", 0.1155, 0.0292, 0.9195], ["N", 0.5179, 0.7734, 0.6811], ["Si", 0.4687, 0.6043, 0.7594], ["O", 0.8414, 0.4363, 0.8331], ["Si", 0.9585, 0.3464, 0.6873], ["O", 0.0351, 0.9979, 0.9669], ["N", 0.1339, 0.1151, 0.6685], ["Si", 0.6855, 0.3329, 0.6957], ["Si", 0.8649, 0.4024, 0.7451], ["N", 0.709, 0.7256, 0.917], ["O", 0.6256, 0.0288, 0.862], ["N", 0.134, 0.2948, 0.9596], ["O", 0.5341, 0.4848, 0.8861], ["N", 0.3206, 0.0922, 0.6902], ["O", 0.6546, 0.7607, 0.8681], ["Si", 0.7583, 0.1262, 0.8855], ["N", 0.8966, 0.9, 0.7965], ["Si", 0.4987, 0.8043, 0.6457], ["N", 0.0201, 0.5012, 0.9666], ["N", 0.742, 0.4377, 0.7271], ["N", 0.1053, 0.5476, 0.8051], ["Si", 0.6921, 0.1597, 0.7908], ["O", 0.6755, 0.311, 0.9654], ["N", 0.0792, 0.6043, 0.8663], ["N", 0.3343, 0.6542, 0.6328], ["O", 0.2929, 0.3642, 0.6996], ["N", 0.6557, 0.8302, 0.6284], ["O", 0.0014, 0.1834, 0.815], ["Si", 0.6842, 0.6399, 0.8847], ["Si", 0.2456, 0.0495, 0.6554], ["N", 0.3613, 0.0625, 0.7504], ["Si", 0.4572, 0.8473, 0.9426], ["N", 0.5758, 0.3992, 0.6837], ["N", 0.0337, 0.7148, 0.9188], ["B", 0.5081, 0.1808, 0.8397], ["N", 0.0698, 0.4606, 0.9177], ["Si", 0.1916, 0.6037, 0.8391], ["N", 0.3561, 0.8773, 0.717], ["Si", 0.1617, 0.0564, 0.8824], ["O", 0.4849, 0.7328, 0.7396], ["Si", 0.2102, 0.0732, 0.7609], ["Si", 0.6028, 0.1928, 0.9388], ["O", 0.8202, 0.6859, 0.9659], ["Si", 0.2612, 0.8718, 0.7496], ["N", 0.6804, 0.9537, 0.7165], ["Si", 0.6935, 0.8251, 0.6971], ["O", 0.653, 0.1016, 0.7579], ["N", 0.1967, 0.1859, 0.7361], ["Si", 0.7269, 0.8662, 0.7964], ["Si", 0.4846, 0.3137, 0.8891], ["O", 0.5008, 0.4824, 0.6298], ["O", 0.6979, 0.1879, 0.9116], ["Si", 0.7236, 0.467, 0.8483], ["N", 0.5822, 0.2991, 0.8602], ["Si", 0.9219, 0.492, 0.8026], ["Si", 0.1198, 0.6484, 0.9443], ["Si", 0.1606, 0.1519, 0.9492], ["N", 0.1581, 0.8773, 0.6354], ["B", 0.8555, 0.7514, 0.6909], ["N", 0.5158, 0.0184, 0.958], ["N", 0.6846, 0.3768, 0.6304], ["Si", 0.5293, 0.3622, 0.6474], ["Si", 0.0479, 0.2488, 0.8481], ["N", 0.3126, 0.7024, 0.9588], ["Si", 0.0137, 0.3559, 0.9485], ["N", 0.8787, 0.2793, 0.7218], ["O", 0.4893, 0.9482, 0.6317], ["N", 0.1258, 0.4857, 0.6821], ["N", 0.8518, 0.7232, 0.6285], ["Si", 0.6311, 0.5102, 0.7177], ["Si", 0.238, 0.9093, 0.8407], ["N", 0.8393, 0.872, 0.6765], ["O", 0.0356, 0.5298, 0.7489], ["Si", 0.6541, 0.8399, 0.8999], ["O", 0.9108, 0.6321, 0.7897], ["N", 0.3341, 0.2129, 0.9634], ["Si", 0.2996, 0.3748, 0.7359], ["N", 0.1718, 0.4386, 0.8541], ["N", 0.1513, 0.3433, 0.6318], ["N", 0.9534, 0.0288, 0.6264], ["N", 0.5284, 0.4861, 0.9604], ["N", 0.9204, 0.261, 0.8712], ["N", 0.502, 0.8303, 0.9103], ["Si", 0.7151, 0.1196, 0.7248], ["B", 0.6172, 0.5992, 0.8071], ["Si", 0.4187, 0.0619, 0.7148], ["N", 0.5933, 0.6876, 0.7882], ["O", 0.1881, 0.1351, 0.7914], ["N", 0.1425, 0.8878, 0.8728], ["N", 0.1425, 0.8135, 0.9641], ["B", 0.8272, 0.4322, 0.645], ["N", 0.5642, 0.1318, 0.8162], ["Si", 0.2029, 0.5019, 0.6512], ["O", 0.3125, 0.2133, 0.8855], ["Si", 0.6682, 0.6612, 0.9506], ["Si", 0.9924, 0.7165, 0.6481], ["N", 0.2779, 0.4915, 0.7606], ["Si", 0.5346, 0.964, 0.8316], ["Si", 0.0654, 0.8672, 0.9388], ["N", 0.7266, 0.6922, 0.7114], ["O", 0.3653, 0.0803, 0.845], ["N", 0.3772, 0.1898, 0.6333], ["N", 0.5192, 0.285, 0.9241], ["Si", 0.4863, 0.8342, 0.7136], ["O", 0.931, 0.1971, 0.6701], ["N", 0.1096, 0.8969, 0.8174], ["Si", 0.8221, 0.8599, 0.6408], ["O", 0.8614, 0.209, 0.9622], ["O", 0.2723, 0.748, 0.7679], ["B", 0.4649, 0.3359, 0.9487], ["N", 0.821, 0.6119, 0.8725], ["Si", 0.0403, 0.1735, 0.6497], ["Si", 0.0001, 0.8094, 0.7894], ["N", 0.4891, 0.4747, 0.7414], ["O", 0.6335, 0.785, 0.9656], ["N", 0.3409, 0.8173, 0.835], ["N", 0.8257, 0.3753, 0.6726], ["N", 0.0799, 0.1021, 0.8548], ["N", 0.5961, 0.1533, 0.7049], ["Si", 0.0585, 0.053, 0.8171], ["N", 0.6667, 0.9774, 0.8056]]}, "structure_after_r2scan": {"lattice_angstrom": [[9.228, 5.328, 0.0], [-9.228, 5.328, 0.0], [0.0, 0.0, 46.164]], "sites_fractional": [["Si", 0.9953, 0.5137, 0.5955], ["Si", 0.1695, 0.8474, 0.597], ["Si", 0.9981, 0.0073, 0.5916], ["Si", 0.1685, 0.3353, 0.5946], ["Si", 0.3294, 0.6617, 0.5949], ["Si", 0.3456, 0.1725, 0.596], ["Si", 0.5021, 0.4982, 0.5948], ["Si", 0.6612, 0.8304, 0.5915], ["Si", 0.4969, 0.9884, 0.597], ["Si", 0.6725, 0.3436, 0.5939], ["Si", 0.8359, 0.6768, 0.5928], ["Si", 0.8332, 0.1657, 0.5869], ["C", 0.1673, 0.6734, 0.5824], ["C", 0.3386, 0.0031, 0.5821], ["C", 0.1722, 0.1708, 0.5812], ["C", 0.3339, 0.4992, 0.5808], ["C", 0.4945, 0.8287, 0.5797], ["C", 0.5035, 0.3355, 0.5798], ["C", 0.6645, 0.6657, 0.5795], ["C", 0.8282, 0.9984, 0.577], ["C", 0.6638, 0.1652, 0.5829], ["C", 0.8338, 0.5066, 0.5789], ["C", 0.0045, 0.8417, 0.5792], ["C", 0.9995, 0.3389, 0.5817], ["Si", 0.1664, 0.6686, 0.5403], ["Si", 0.3337, 0.9997, 0.5403], ["Si", 0.1689, 0.1674, 0.5397], ["Si", 0.334, 0.4997, 0.5396], ["Si", 0.4979, 0.8318, 0.5391], ["Si", 0.5005, 0.3339, 0.5393], ["Si", 0.6657, 0.6653, 0.539], ["Si", 0.832, 0.9988, 0.5372], ["Si", 0.6649, 0.1655, 0.5392], ["Si", 0.8334, 0.5017, 0.5389], ["Si", 0.0018, 0.8349, 0.5391], ["Si", 0.0001, 0.3349, 0.5391], ["C", 0.1667, 0.5, 0.5256], ["C", 0.3333, 0.8333, 0.5256], ["C", 0.1667, 1.0, 0.5256], ["C", 0.3333, 0.3333, 0.5256], ["C", 0.5, 0.6667, 0.5256], ["C", 0.5, 0.1667, 0.5256], ["C", 0.6667, 0.5, 0.5256], ["C", 0.8333, 0.8333, 0.5256], ["C", 0.6667, 1.0, 0.5256], ["C", 0.8333, 0.3333, 0.5256], ["C", 0.0, 0.6667, 0.5256], ["C", 0.0, 0.1667, 0.5256], ["Si", 0.1667, 0.5, 0.4845], ["Si", 0.3333, 0.8333, 0.4845], ["Si", 0.1667, 1.0, 0.4845], ["Si", 0.3333, 0.3333, 0.4845], ["Si", 0.5, 0.6667, 0.4845], ["Si", 0.5, 0.1667, 0.4845], ["Si", 0.6667, 0.5, 0.4845], ["Si", 0.8333, 0.8333, 0.4845], ["Si", 0.6667, 1.0, 0.4845], ["Si", 0.8333, 0.3333, 0.4845], ["Si", 0.0, 0.6667, 0.4845], ["Si", 0.0, 0.1667, 0.4845], ["C", 0.1667, 0.6667, 0.4709], ["C", 0.3333, 0.0, 0.4709], ["C", 0.1667, 0.1667, 0.4709], ["C", 0.3333, 0.5, 0.4709], ["C", 0.5, 0.8333, 0.4709], ["C", 0.5, 0.3333, 0.4709], ["C", 0.6667, 0.6667, 0.4709], ["C", 0.8333, 0.0, 0.4709], ["C", 0.6667, 0.1667, 0.4709], ["C", 0.8333, 0.5, 0.4709], ["C", 0.0, 0.8333, 0.4709], ["C", 0.0, 0.3333, 0.4709], ["Si", 0.1667, 0.6667, 0.43], ["Si", 0.3333, 0.0, 0.43], ["Si", 0.1667, 0.1667, 0.43], ["Si", 0.3333, 0.5, 0.43], ["Si", 0.5, 0.8333, 0.43], ["Si", 0.5, 0.3333, 0.43], ["Si", 0.6667, 0.6667, 0.43], ["Si", 0.8333, 0.0, 0.43], ["Si", 0.6667, 0.1667, 0.43], ["Si", 0.8333, 0.5, 0.43], ["Si", 0.0, 0.8333, 0.43], ["Si", 0.0, 0.3333, 0.43], ["C", 1.0, 0.5, 0.4165], ["C", 0.1667, 0.8333, 0.4165], ["C", 0.0, 0.0, 0.4165], ["C", 0.1667, 0.3333, 0.4165], ["C", 0.3333, 0.6667, 0.4165], ["C", 0.3333, 0.1667, 0.4165], ["C", 0.5, 0.5, 0.4165], ["C", 0.6667, 0.8333, 0.4165], ["C", 0.5, 1.0, 0.4165], ["C", 0.6667, 0.3333, 0.4165], ["C", 0.8333, 0.6667, 0.4165], ["C", 0.8333, 0.1667, 0.4165], ["Si", 1.0, 0.5, 0.3755], ["Si", 0.1667, 0.8333, 0.3755], ["Si", 0.0, 0.0, 0.3755], ["Si", 0.1667, 0.3333, 0.3755], ["Si", 0.3333, 0.6667, 0.3755], ["Si", 0.3333, 0.1667, 0.3755], ["Si", 0.5, 0.5, 0.3755], ["Si", 0.6667, 0.8333, 0.3755], ["Si", 0.5, 1.0, 0.3755], ["Si", 0.6667, 0.3333, 0.3755], ["Si", 0.8333, 0.6667, 0.3755], ["Si", 0.8333, 0.1667, 0.3755], ["C", 0.1667, 0.6667, 0.3618], ["C", 0.3333, 0.0, 0.3618], ["C", 0.1667, 0.1667, 0.3618], ["C", 0.3333, 0.5, 0.3618], ["C", 0.5, 0.8333, 0.3618], ["C", 0.5, 0.3333, 0.3618], ["C", 0.6667, 0.6667, 0.3618], ["C", 0.8333, 0.0, 0.3618], ["C", 0.6667, 0.1667, 0.3618], ["C", 0.8333, 0.5, 0.3618], ["C", 0.0, 0.8333, 0.3618], ["C", 0.0, 0.3333, 0.3618], ["H", 0.1667, 0.6667, 0.3386], ["H", 0.3333, 0.0, 0.3386], ["H", 0.1667, 0.1667, 0.3386], ["H", 0.3333, 0.5, 0.3386], ["H", 0.5, 0.8333, 0.3386], ["H", 0.5, 0.3333, 0.3386], ["H", 0.6667, 0.6667, 0.3386], ["H", 0.8333, 0.0, 0.3386], ["H", 0.6667, 0.1667, 0.3386], ["H", 0.8333, 0.5, 0.3386], ["H", 0.0, 0.8333, 0.3386], ["H", 0.0, 0.3333, 0.3386], ["Si", 0.0034, 0.4995, 0.0026], ["Si", 0.164, 0.8298, 0.0005], ["Si", 0.0032, 0.996, 0.0026], ["Si", 0.1634, 0.3249, 0.9983], ["Si", 0.3267, 0.6688, 0.9965], ["Si", 0.3349, 0.171, 0.0002], ["Si", 0.5003, 0.4918, 0.9986], ["Si", 0.6607, 0.8235, 0.0006], ["Si", 0.5031, 0.003, 0.9972], ["Si", 0.6708, 0.3277, 0.0005], ["Si", 0.8325, 0.6659, 0.0016], ["Si", 0.8382, 0.1707, 0.9982], ["C", 0.1682, 0.6675, 0.0149], ["C", 0.3346, 0.0009, 0.0118], ["C", 0.1672, 0.1654, 0.0149], ["C", 0.3322, 0.4983, 0.0097], ["C", 0.4975, 0.8327, 0.0117], ["C", 0.5038, 0.3309, 0.0139], ["C", 0.6631, 0.6605, 0.0146], ["C", 0.8319, 0.9969, 0.0112], ["C", 0.6691, 0.1623, 0.0135], ["C", 0.8333, 0.4985, 0.0135], ["C", 0.9987, 0.8298, 0.0152], ["C", 0.0017, 0.33, 0.0144], ["Si", 0.1677, 0.6671, 0.0548], ["Si", 0.334, 0.0004, 0.0537], ["Si", 0.167, 0.1671, 0.055], ["Si", 0.3328, 0.5, 0.053], ["Si", 0.4987, 0.8332, 0.0536], ["Si", 0.5007, 0.3329, 0.0545], ["Si", 0.6653, 0.6649, 0.0549], ["Si", 0.8326, 0.9999, 0.0538], ["Si", 0.6669, 0.1652, 0.0542], ["Si", 0.8329, 0.4997, 0.0546], ["Si", 0.9998, 0.8324, 0.0552], ["Si", 0.0005, 0.3322, 0.0546], ["C", 0.1667, 0.5, 0.0681], ["C", 0.3333, 0.8333, 0.0681], ["C", 0.1667, 1.0, 0.0681], ["C", 0.3333, 0.3333, 0.0681], ["C", 0.5, 0.6667, 0.0681], ["C", 0.5, 0.1667, 0.0681], ["C", 0.6667, 0.5, 0.0681], ["C", 0.8333, 0.8333, 0.0681], ["C", 0.6667, 1.0, 0.0681], ["C", 0.8333, 0.3333, 0.0681], ["C", 0.0, 0.6667, 0.0681], ["C", 0.0, 0.1667, 0.0681], ["Si", 0.1667, 0.5, 0.1091], ["Si", 0.3333, 0.8333, 0.1091], ["Si", 0.1667, 1.0, 0.1091], ["Si", 0.3333, 0.3333, 0.1091], ["Si", 0.5, 0.6667, 0.1091], ["Si", 0.5, 0.1667, 0.1091], ["Si", 0.6667, 0.5, 0.1091], ["Si", 0.8333, 0.8333, 0.1091], ["Si", 0.6667, 1.0, 0.1091], ["Si", 0.8333, 0.3333, 0.1091], ["Si", 0.0, 0.6667, 0.1091], ["Si", 0.0, 0.1667, 0.1091], ["C", 0.1667, 0.6667, 0.1227], ["C", 0.3333, 0.0, 0.1227], ["C", 0.1667, 0.1667, 0.1227], ["C", 0.3333, 0.5, 0.1227], ["C", 0.5, 0.8333, 0.1227], ["C", 0.5, 0.3333, 0.1227], ["C", 0.6667, 0.6667, 0.1227], ["C", 0.8333, 0.0, 0.1227], ["C", 0.6667, 0.1667, 0.1227], ["C", 0.8333, 0.5, 0.1227], ["C", 0.0, 0.8333, 0.1227], ["C", 0.0, 0.3333, 0.1227], ["Si", 0.1667, 0.6667, 0.1636], ["Si", 0.3333, 0.0, 0.1636], ["Si", 0.1667, 0.1667, 0.1636], ["Si", 0.3333, 0.5, 0.1636], ["Si", 0.5, 0.8333, 0.1636], ["Si", 0.5, 0.3333, 0.1636], ["Si", 0.6667, 0.6667, 0.1636], ["Si", 0.8333, 0.0, 0.1636], ["Si", 0.6667, 0.1667, 0.1636], ["Si", 0.8333, 0.5, 0.1636], ["Si", 0.0, 0.8333, 0.1636], ["Si", 0.0, 0.3333, 0.1636], ["C", 1.0, 0.5, 0.1771], ["C", 0.1667, 0.8333, 0.1771], ["C", 0.0, 0.0, 0.1771], ["C", 0.1667, 0.3333, 0.1771], ["C", 0.3333, 0.6667, 0.1771], ["C", 0.3333, 0.1667, 0.1771], ["C", 0.5, 0.5, 0.1771], ["C", 0.6667, 0.8333, 0.1771], ["C", 0.5, 1.0, 0.1771], ["C", 0.6667, 0.3333, 0.1771], ["C", 0.8333, 0.6667, 0.1771], ["C", 0.8333, 0.1667, 0.1771], ["Si", 1.0, 0.5, 0.2182], ["Si", 0.1667, 0.8333, 0.2182], ["Si", 0.0, 0.0, 0.2182], ["Si", 0.1667, 0.3333, 0.2182], ["Si", 0.3333, 0.6667, 0.2182], ["Si", 0.3333, 0.1667, 0.2182], ["Si", 0.5, 0.5, 0.2182], ["Si", 0.6667, 0.8333, 0.2182], ["Si", 0.5, 1.0, 0.2182], ["Si", 0.6667, 0.3333, 0.2182], ["Si", 0.8333, 0.6667, 0.2182], ["Si", 0.8333, 0.1667, 0.2182], ["C", 0.1667, 0.6667, 0.2318], ["C", 0.3333, 0.0, 0.2318], ["C", 0.1667, 0.1667, 0.2318], ["C", 0.3333, 0.5, 0.2318], ["C", 0.5, 0.8333, 0.2318], ["C", 0.5, 0.3333, 0.2318], ["C", 0.6667, 0.6667, 0.2318], ["C", 0.8333, 0.0, 0.2318], ["C", 0.6667, 0.1667, 0.2318], ["C", 0.8333, 0.5, 0.2318], ["C", 0.0, 0.8333, 0.2318], ["C", 0.0, 0.3333, 0.2318], ["H", 0.1667, 0.6667, 0.255], ["H", 0.3333, 0.0, 0.255], ["H", 0.1667, 0.1667, 0.255], ["H", 0.3333, 0.5, 0.255], ["H", 0.5, 0.8333, 0.255], ["H", 0.5, 0.3333, 0.255], ["H", 0.6667, 0.6667, 0.255], ["H", 0.8333, 0.0, 0.255], ["H", 0.6667, 0.1667, 0.255], ["H", 0.8333, 0.5, 0.255], ["H", 0.0, 0.8333, 0.255], ["H", 0.0, 0.3333, 0.255], ["N", 0.9725, 0.5383, 0.6321], ["O", 0.7947, 0.9944, 0.9003], ["Si", 0.0594, 0.429, 0.8817], ["Si", 0.2339, 0.1719, 0.6996], ["Si", 0.1785, 0.556, 0.7706], ["N", 0.9562, 0.6963, 0.6828], ["N", 0.65, 0.5097, 0.8241], ["N", 0.1079, 0.8641, 0.7588], ["Si", 0.0198, 0.6955, 0.8812], ["N", 0.8269, 0.3248, 0.7815], ["N", 0.1191, 0.0202, 0.9196], ["N", 0.5234, 0.7649, 0.6809], ["Si", 0.4723, 0.5876, 0.7595], ["O", 0.8475, 0.4219, 0.8337], ["Si", 0.9622, 0.3354, 0.6876], ["O", 0.0372, 0.9982, 0.9675], ["N", 0.1408, 0.1074, 0.6684], ["Si", 0.6877, 0.3161, 0.6956], ["Si", 0.8689, 0.3869, 0.7455], ["N", 0.711, 0.7155, 0.9167], ["O", 0.6317, 0.0148, 0.8625], ["N", 0.1331, 0.2874, 0.96], ["O", 0.5377, 0.475, 0.8861], ["N", 0.3221, 0.0767, 0.6906], ["O", 0.658, 0.7502, 0.8678], ["Si", 0.7635, 0.1156, 0.8858], ["N", 0.9012, 0.8849, 0.7973], ["Si", 0.5026, 0.7982, 0.6458], ["N", 0.0235, 0.4943, 0.9667], ["N", 0.7456, 0.4221, 0.7272], ["N", 0.1112, 0.5332, 0.8056], ["Si", 0.6956, 0.144, 0.7911], ["O", 0.6766, 0.3044, 0.9657], ["N", 0.0856, 0.5928, 0.8664], ["N", 0.3375, 0.6488, 0.6331], ["O", 0.2963, 0.3504, 0.7003], ["N", 0.6602, 0.827, 0.6286], ["O", 0.0061, 0.1696, 0.8153], ["Si", 0.6884, 0.6296, 0.8844], ["Si", 0.2504, 0.0401, 0.6555], ["N", 0.3656, 0.0472, 0.7507], ["Si", 0.4606, 0.8406, 0.9423], ["N", 0.5784, 0.3847, 0.684], ["N", 0.0413, 0.7041, 0.9183], ["B", 0.5134, 0.1688, 0.8401], ["N", 0.072, 0.4527, 0.918], ["Si", 0.198, 0.5916, 0.8393], ["N", 0.3588, 0.8616, 0.7174], ["Si", 0.1683, 0.0457, 0.8822], ["O", 0.4843, 0.7107, 0.7385], ["Si", 0.2143, 0.0569, 0.7612], ["Si", 0.6072, 0.1859, 0.9388], ["O", 0.8196, 0.6799, 0.9661], ["Si", 0.2654, 0.8563, 0.75], ["N", 0.6832, 0.9368, 0.7179], ["Si", 0.6966, 0.8116, 0.6973], ["O", 0.6558, 0.0885, 0.758], ["N", 0.2001, 0.1695, 0.7364], ["Si", 0.7312, 0.8518, 0.7964], ["Si", 0.49, 0.3045, 0.8891], ["O", 0.5029, 0.4747, 0.6303], ["O", 0.7021, 0.1788, 0.9117], ["Si", 0.7296, 0.4545, 0.8483], ["N", 0.5873, 0.2872, 0.8606], ["Si", 0.9275, 0.4762, 0.803], ["Si", 0.1232, 0.6374, 0.9438], ["Si", 0.161, 0.1449, 0.9493], ["N", 0.1615, 0.8694, 0.6353], ["B", 0.858, 0.738, 0.6906], ["N", 0.5198, 0.0119, 0.9581], ["N", 0.6873, 0.37, 0.6307], ["Si", 0.5319, 0.3531, 0.6476], ["Si", 0.054, 0.2362, 0.8482], ["N", 0.3143, 0.6986, 0.9589], ["Si", 0.014, 0.3482, 0.9487], ["N", 0.882, 0.2648, 0.7219], ["O", 0.4913, 0.9418, 0.6318], ["N", 0.1298, 0.4755, 0.6825], ["N", 0.8553, 0.7179, 0.6288], ["Si", 0.6348, 0.495, 0.7178], ["Si", 0.245, 0.8973, 0.8411], ["N", 0.8432, 0.861, 0.6768], ["O", 0.0397, 0.5143, 0.7494], ["Si", 0.6562, 0.8294, 0.8995], ["O", 0.917, 0.6169, 0.7906], ["N", 0.3356, 0.2096, 0.9634], ["Si", 0.3034, 0.3586, 0.7366], ["N", 0.1774, 0.4263, 0.8546], ["N", 0.1558, 0.3367, 0.632], ["N", 0.9564, 0.023, 0.6266], ["N", 0.53, 0.4803, 0.9605], ["N", 0.928, 0.2485, 0.872], ["N", 0.5042, 0.8186, 0.9105], ["Si", 0.7184, 0.1042, 0.7251], ["B", 0.6201, 0.5809, 0.8065], ["Si", 0.4214, 0.0461, 0.715], ["N", 0.5966, 0.6723, 0.7882], ["O", 0.1933, 0.1188, 0.7919], ["N", 0.1503, 0.8772, 0.8734], ["N", 0.1416, 0.8051, 0.9642], ["B", 0.8297, 0.4238, 0.6453], ["N", 0.5702, 0.1188, 0.8168], ["Si", 0.2073, 0.4951, 0.6517], ["O", 0.3174, 0.2029, 0.8862], ["Si", 0.6693, 0.6551, 0.9504], ["Si", 0.9959, 0.7087, 0.6483], ["N", 0.282, 0.4749, 0.7613], ["Si", 0.5402, 0.9507, 0.8319], ["Si", 0.0772, 0.8583, 0.9369], ["N", 0.7278, 0.6766, 0.711], ["O", 0.3709, 0.0681, 0.8458], ["N", 0.3813, 0.1818, 0.6334], ["N", 0.524, 0.2785, 0.9245], ["Si", 0.4885, 0.8185, 0.7139], ["O", 0.9368, 0.1868, 0.6707], ["N", 0.1132, 0.8816, 0.8183], ["Si", 0.8261, 0.8547, 0.6412], ["O", 0.861, 0.2037, 0.9626], ["O", 0.2778, 0.7332, 0.7683], ["B", 0.4678, 0.3302, 0.9487], ["N", 0.8258, 0.6004, 0.8727], ["Si", 0.0466, 0.1665, 0.6499], ["Si", 0.0049, 0.7941, 0.7902], ["N", 0.4932, 0.4573, 0.7419], ["O", 0.633, 0.7785, 0.9656], ["N", 0.347, 0.8044, 0.836], ["N", 0.8287, 0.3622, 0.6723], ["N", 0.0866, 0.0904, 0.8549], ["N", 0.5988, 0.1365, 0.705], ["Si", 0.0622, 0.0381, 0.8173], ["N", 0.6705, 0.9627, 0.8057]]}, "definitions": "The barrier for holes is the channel's valence edge less the insulator's, and that for electrons is the insulator's conduction edge less the channel's. By our own rule, the glass's valence edge passes over one filled level for every 20 anions, which in oxides usually puts it 0.2 to 0.7 eV under the highest, and with nitrogen can put it further. Its conduction edge passes over up to as many empty levels that are spread over fewer than ten atoms.", "run_times": ["r²SCAN and HSE06 on the channel's crystal (8 atoms): 8 s on 16 vCPUs (Intel Xeon).", "melt, quench and vibrations of the glass with PET-MAD, 6 runs (127 atoms): 2,430 to 2,977 s each on 4 vCPUs (AMD EPYC).", "r²SCAN relaxation of the glass in the DFT code, 5 runs (127 atoms): 113 to 867 s each on 16 vCPUs (AMD EPYC, Intel Xeon).", "levels of the glass in the DFT code, once with HSE06 and twice with dielectric-dependent PBE0, 5 runs (127 atoms): 139 to 190 s each on 16 vCPUs (AMD EPYC).", "r²SCAN relaxation of the glass in the DFT code, with no result: 272 s on 16 vCPUs (AMD EPYC).", "melt and quench of the insulator on the channel with PET-MAD, 10 runs (299 atoms): 1,435 to 1,891 s each on 16 vCPUs (AMD EPYC, Intel Xeon).", "r²SCAN relaxation of the stack in the DFT code, 10 runs (395 atoms): 134 to 508 s each on 16 vCPUs (AMD EPYC, Intel Xeon)."]}